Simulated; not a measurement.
{"formula": "C6H8Ag2N4O6S", "space_group": "P-1", "property": "refractive index and optical absorption", "method": {"name": "r²SCAN+rVV10 by independent particles, moved to HSE06's gap, without excitons, local fields, phonons or spin–orbit coupling", "program": "dft", "known_error": "In our tests on 54 crystals with direct gaps over 1.2 eV, it missed the refractive index measured below the gap by 3% on average, while Abbe numbers were about a quarter too high, and absorption near the edge was often only half the measured."}, "notes": ["Local fields would lower the index and the absorption most for light polarised perpendicular to its layers. In our tests on four layered semiconductors, that index less the one within the layers was 0.2 to 0.6 too high, so a large birefringence may be half the real one, and a small one many times too small or of the wrong sign.", "The onsets share the error of HSE06's gap. In our tests on 80 compounds of Cu or Ag, HSE06 missed the measured gap by 0.35 eV on average, and was usually too narrow.", "Coordinates of k are in the reciprocal axes of the conventional cell.", "The remaining notes are on the crystal's structure and ground state.", "r²SCAN+rVV10 puts Cu's and Ag's filled d levels too high, so such a compound's gap is typically 0.6 to 1.1 eV too narrow, and can close."], "values": {"refractive_index_at_long_wavelengths": 1.83, "electronic_permittivity": 3.34, "refractive_index_at_589_nm": 1.9, "refractive_index_at_589_nm_by_polarisation": {"at 47° from a": 1.66, "at 22° from b": 1.89, "along c": 2.11}, "birefringence_at_long_wavelengths": 0.383, "birefringence_at_589_nm": 0.448, "abbe_number": null, "onset_of_direct_absorption_at_1_per_μm_eV": 2.77, "onset_above_band_gap_eV": 0.14, "onset_of_direct_absorption_at_10_per_μm_eV": 4.26, "direct_absorption_at_589_nm_per_μm": 0, "efficiency_of_an_ideal_solar_cell_0.5_μm_thick_by_direct_absorption_percent": 6.8}, "structure": {"cell": {"a": 8.092, "b": 8.686, "c": 8.888, "alpha": 87.03, "beta": 74.15, "gamma": 66.77}, "sites": [["Ag", "2i", 0.0693, 0.205, 0.4467], ["Ag", "2i", 0.2628, 0.4594, 0.3817], ["C", "2i", 0.1247, 0.1968, 0.792], ["C", "2i", 0.1408, 0.1877, 0.0696], ["C", "2i", 0.1647, 0.2518, 0.9192], ["C", "2i", 0.2239, 0.3837, 0.8973], ["C", "2i", 0.2399, 0.4529, 0.7496], ["C", "2i", 0.2583, 0.4423, 0.026], ["O", "2i", 0.1174, 0.9404, 0.3293], ["O", "2i", 0.235, 0.8119, 0.9276], ["O", "2i", 0.2798, 0.7041, 0.4673], ["O", "2i", 0.3804, 0.699, 0.1833], ["O", "2i", 0.4315, 0.8855, 0.3454], ["O", "2i", 0.4783, 0.8416, 0.6512], ["N", "2i", 0.1375, 0.2697, 0.6588], ["N", "2i", 0.1682, 0.252, 0.1862], ["N", "2i", 0.1953, 0.3991, 0.6377], ["N", "2i", 0.2279, 0.3809, 0.1636], ["H", "2i", 0.0758, 0.0963, 0.8], ["H", "2i", 0.0954, 0.0853, 0.0952], ["H", "2i", 0.298, 0.7873, 0.0105], ["H", "2i", 0.2858, 0.5555, 0.7234], ["H", "2i", 0.306, 0.5436, 1.0168], ["H", "2i", 0.3248, 0.8207, 0.8319], ["H", "2i", 0.4473, 0.8532, 0.5511], ["H", "2i", 0.4764, 0.0704, 0.3426], ["S", "2i", 0.3021, 0.8086, 0.3293]], "relaxed_in": "r²SCAN+rVV10", "starting_structure": "a measured one from the Crystallography Open Database"}, "ground_state": {"method": "r²SCAN+rVV10", "program": "dft", "energy_above_hull_meV_per_atom": 294, "magnetic_order": "none"}, "notes_on_the_results": {"notes": ["Every transition is moved up by 1.19 eV, which makes the least direct gap 2.74 eV, as in HSE06. The band gap in HSE06 is 2.63 eV, and without phonons nothing is absorbed between the two.", "The transition across r²SCAN+rVV10's least direct gap, at a point near k = (0.09, 0.38, 0.06), is forbidden or nearly so: its Kane energy 2|p|²/m is under 0.01 eV. The first transition at that point whose mean Kane energy is 1 eV or more lies 1.58 eV higher.", "Some polarisation reaches 1 per μm at 2.74 eV, and at 2.94 eV all of them do, a spread of 0.20 eV. The first polarisation lies at 42° from c and the last at 30° from b, 79° apart.", "Up to 10 eV, the mean ε₂, smoothed by 0.1 eV, has 5 peaks, of which the lowest in energy and the most prominent are 0.91 at 3.5 eV, 2.8 at 4.6 eV, 3.3 at 5.7 eV and 2.9 at 7.0 eV.", "The mean index rises by 0.0722 from 656 to 486 nm, for an Abbe number of 12.4, which doesn't count, since the crystal absorbs at or near those wavelengths.", "Sunlight (AM1.5G) offers 4.7 mA/cm² above the band gap of 2.63 eV, of which a film 500 nm thick on a mirror, with no reflection at its front, absorbs 3.2 by direct transitions. With only the radiative loss of a perfect absorber with that gap, a film's efficiency would be 6.8%.", "The remaining notes are on the crystal's structure and ground state.", "Its volume ends 6% smaller than in the measured structure from which it began. The calculation leaves out thermal and zero-point expansion."]}, "run_times": {"this_property": ["HSE06 single point with band energies (54 atoms, 3×3×3 k-mesh, bands at 11 k-points): 56 s on 32 vCPUs (Intel Xeon).", "r²SCAN+rVV10 single point with independent-particle optics (54 atoms, 36 k-points, 264 bands, k·p interpolation between the k-points): 66 s on 16 vCPUs (AMD EPYC).", "r²SCAN+rVV10 single point with independent-particle optics (54 atoms, 36 k-points, 1 k-point for the optics, 71 empty bands): 35 s on 16 vCPUs (AMD EPYC).", "Together these used 57 vCPU-minutes."]}}